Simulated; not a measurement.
{"step": "Ti(N(CH3)2)2Cl2* → Ti(N(CH3)2)2Cl* + Cl*", "covered_by": "CH3CH(CH2)CH3*, 4 in the cell, or 2.9 a nm²", "abbreviations": {"CH3CH(CH2)CH3": "isobutyl, C4H9"}, "face": "Al₃Ti(110)", "about": "Part of a network of reactions for the thermal atomic layer deposition of Al3Ti on itself. The slab was cut from the crystal at rev-vdW-DF2's lattice (a = 3.833, c = 8.610 Å), and is 8.1 Å thick, with its lowest 57% of atoms held and Al outermost. In rev-vdW-DF2 it had the lowest surface energy of 23 endings of 9 low-index faces that aren't polar, each in its smallest cell, at chemical potentials midway between those of the film's equilibria with its two neighbouring solids. In rev-vdW-DF2's tests of this slab with Cl, CO and an adatom, a finer k-mesh than the energies' moved an energy of adsorption by up to 0.03 eV (1.9%), a wider cell (where the site was the same) by 0.007 eV (0.5%), and more held layers by 0.07 eV (4.5%), where the percentages are of those energies' mean size.", "method": "Plane-wave PAW DFT in our DFT code. rev-vdW-DF2 made the structures and vibrations, from starts that learned potentials proposed, and r²SCAN+rVV10, optB88-vdW and RPBE are single points on those structures. optB88-vdW is close kin to rev-vdW-DF2, so their agreement shows little. RPBE has no dispersion, so it binds large fragments too weakly, to the slab and to each other. A star marks what is adsorbed. Energies are electronic, with no zero-point energy unless they say so. PET-MAD ran with D3 dispersion. The slab is Al66Ti18, with its lowest 48 atoms held, in a cell of 1.40 nm² by 27.5 Å, with a dipole correction. Its k-mesh is 2×2 shifted for structures and 3×3 shifted for energies, which are extrapolated from a Gaussian smearing of 0.2 eV. Each energy had a search for lower electronic states. rev-vdW-DF2's also tested for a magnet, and the other methods have spin only where it found one. In a bond or a structure the slab's atoms are marked (s) and the layer's (l), and z is from the slab's highest atom under the layer alone. Atoms count as bonded within 1.22 times the sum of their covalent radii plus 0.1 Å, and hollows of different stacking aren't told apart. Wavenumbers are with the slab held still, so by the reduced mass the stretch of a bond to one of its atoms is too low, by up to about half where that atom is much the lighter. The layer is held still too, so the stretch of a heavy atom's bond to one of its light atoms can be several times too low. The layer's copies are spectators, and whatever the equation names is added to them. Every structure has that same count, which stay whole on the slab but are arranged anew, and its energy is taken against the layer alone, as its own search arranged it, which needn't be the lowest way. What is added can squeeze the spectators into the rest of a small cell, which can cost more than on a wide face at this coverage. Only a metal atom that is added, bare or in a complex, may bond to spectators, and not if one of its ligands is their like. Any other bond to one counts as another species, and so as another step. Whether such a layer would form, or last at a process's temperature, isn't tested here. Each reactant and product is at its lowest found, in a cell of its own with the whole layer. But Ti(N(CH3)2)2Cl2* was sought by landing the free molecule, so a lower form may lie behind a barrier. A path may pass through such a form, and the values still count from the given one.", "the_layer_alone_in_rev-vdW-DF2": {"copies_by_their_bonds": {"C to 1 Al": 4}}, "search": "The learned potential PET-MAD began 18 scans and 40 guesses with the bonds half made, tried tops in 64 further arrangements of the spectators, and refined the lowest. DFT tried 3 of its lowest paths, and a lower one may exist. Moves between sites, of the spectators too, are taken to be faster than the step.", "known_errors": ["Against 15 barriers of small molecules on Ru, Rh, Ir and NiAl, derived from measurements (three are those of functionals that match molecular beams, one of them RPBE), the mean absolute error was 0.41 eV (46% of the mean size) in rev-vdW-DF2, 0.50 (55%) in r²SCAN+rVV10, 0.35 (39%) in optB88-vdW and 0.16 (18%) in RPBE. On average rev-vdW-DF2 put the 7 from the gas 0.56 eV (77%) too low, the 5 splittings on the surface 0.29 eV (31%) too low and the 3 recombinations 0.28 eV (22%) too high. In rev-vdW-DF2, 29 differences between them of over 0.2 eV (0.87 on average) were 58% off, and 86% had the right sign. So rev-vdW-DF2 missed our pass mark (0.2 eV and 25%, with differences under 50% off and 85% right in sign). RPBE met it. Trends between faces are barely tested. No measured case had a halogen, a precursor or a large ligand, or was on Mo or a silicide.", "In all 26 whole reactions that were checked against tabulated enthalpies (of metal halides, carbonyls and RuO₄), all four methods put the way from the gaseous precursor to the film too far uphill, by a mean 1.6 to 1.9 eV a molecule (47% to 57% of the mean size). Their spread doesn't show this error, and how it's shared among the steps is unknown.", "That check is of clean faces. Among spectators only two values were checked, water's binding among O on Ru and CO's barrier to burning among O on Rh (with 0.44 of a layer, against the measured 0.5), and the mean absolute error was 0.18 eV (20% of the mean size) in rev-vdW-DF2, 0.33 (37%) in r²SCAN+rVV10, 0.18 (21%) in optB88-vdW and 0.27 (30%) in RPBE. These are too few for a pass.", "A lower arrangement may exist. A fragment that is no step's reactant has seldom had such a start.", "Of 161 random states and tops on covered faces, a search twice as long from another seed found one lower by over 0.1 eV for 29 (18%), by 1.12 eV at most, and only a higher one for 25. It found one for 1 of the 2 that had none.", "In 14 random cases with no spin in the narrower cells, VASP's r²SCAN+rVV10 gave the saddles' heights over their two ends within 0.008 eV of this program's on average (1.0% of their mean size), and 0.04 eV at worst."], "outcome": "The top is a saddle that was converged on DFT's forces, with a negative curvature along its mode. DFT relaxations from its two sides gave the structures before and after it. Those could stop at 0.05 eV/Å, so either may be a shelf and no true minimum.", "top_above_the_reactants_eV": {"covered": {"rev-vdW-DF2": 0.71, "r²SCAN+rVV10": 0.74, "optB88-vdW": 0.68, "RPBE": 0.33, "range": "0.41 eV, 67% of their mean size (0.06 eV without RPBE)"}, "clean": {"rev-vdW-DF2": 0.53, "r²SCAN+rVV10": 0.5, "optB88-vdW": 0.52, "RPBE": 0.4}}, "top_above_the_free_molecule_eV": {"covered": {"rev-vdW-DF2": -0.38, "r²SCAN+rVV10": -0.6, "optB88-vdW": -0.59, "RPBE": 2.72, "range": "3.32 eV, 310% of their mean size (0.22 eV without RPBE)", "signs": "differ, but only by RPBE's"}, "clean": {"rev-vdW-DF2": -1.65, "r²SCAN+rVV10": -1.81, "optB88-vdW": -1.71, "RPBE": 0.23}}, "rise_of_the_top_from_the_clean_face_eV": {"rev-vdW-DF2": 1.26, "r²SCAN+rVV10": 1.2, "optB88-vdW": 1.12, "RPBE": 2.49, "range": "1.37 eV, 90% of their mean size (0.14 eV without RPBE)", "signs": "agree"}, "entrance": {"about": "A rough estimate of what it costs to get through the layer. PET-MAD pressed the molecule through the layer onto the slab and lifted it off in several ways, and DFT relaxed only the highest point of the lowest one or two, with the height of its centre held and springs that keep its bonds from stretching far, which can raise it. A point whose layer then moved by over 0.8 Å is passed over, so the easiest way in may be lower. It lay 2.4 Å from the slab. That is no saddle, it includes any rearranging of the layer, and the factor has no entropy. In rev-vdW-DF2 it takes 0.9 eV/Å to hold it there, so it's on a steep slope, and the top lies elsewhere. The layer moved by up to 0.6 Å in that relaxation, so a point further in may lie higher.", "above_the_free_molecule_eV": {"r²SCAN+rVV10": 0.14, "optB88-vdW": 0.01, "RPBE": 3.11, "signs": "too near zero to tell"}, "°C": [200, 300, 400], "log10_Boltzmann_factor": {"rev-vdW-DF2": [-2.9, -2.4, -2.0], "r²SCAN+rVV10": [-1.5, -1.2, -1.1], "optB88-vdW": [-0.2, -0.1, -0.1], "RPBE": [-33.1, -27.3, -23.3], "range": [32.9, 27.2, 23.2], "range_without_RPBE": [2.7, 2.3, 1.9]}}, "rates": {"about": "By transition-state theory, at kT/h over the highest in free energy of the top and the two sides, with no tunnelling, diffusion or count of equivalent paths. Where two fragments meet, a constant is per site, and is to be multiplied by both coverages. The adsorbate's atoms vibrate harmonically on a rigid slab, with imaginary modes and those under 50 cm⁻¹ raised to that, which understates the entropy of what is loosely bound. They leave out the layer's own vibrations and the entropy of its arrangements. The products apart have no energy here, so no rise to them is counted.", "°C": [200, 300, 400], "forward": {"rev-vdW-DF2_zero_point_change_to_the_top_eV": -0.08, "rev-vdW-DF2_prefactor_over_the_top_at_300_°C_per_s": "1.1e+14", "log10_rate_constant_per_s": {"rev-vdW-DF2": [7.2, 8.5, 9.4], "r²SCAN+rVV10": [6.9, 8.2, 9.2], "optB88-vdW": [7.6, 8.8, 9.6], "RPBE": [11.3, 11.8, 12.2], "range": [4.4, 3.6, 3.0], "range_without_RPBE": [0.7, 0.6, 0.4]}}, "from_the_gas": {"about": "Of an ideal gas that is trapped at every collision, and then either leaves or takes this step, on 15 sites a nm². It assumes a free way to where the path begins, which may be a ready hole in the layer, so the real chance may be orders of magnitude lower, as by the entrance's factor.", "collisions_per_site_and_s_at_10_Pa": [5600.0, 5100.0, 4700.0], "log10_chance_per_collision_if_the_way_in_is_free": {"rev-vdW-DF2": [-5.2, -5.7, -6.0], "r²SCAN+rVV10": [-2.8, -3.8, -4.4], "optB88-vdW": [-3.0, -3.9, -4.5], "RPBE": [-38.2, -32.9, -29.2], "range": [35.4, 29.1, 24.8], "range_without_RPBE": [2.4, 1.9, 1.6]}}}, "in_rev-vdW-DF2": {"apart": {"Ti(N(CH3)2)2Cl2*": "Ti to 4 Al and 1 Ti; N to 1 Al (×2); Cl to 1 Al (×2)"}, "along_the_path": {"before": {"eV_against_the_top_on_the_structures_mesh": -0.12, "parting_Ti1–Cl20_Å": 2.52, "bonded": "Ti to 3 Al and 1 Ti; N to 1 Al; Cl to 1 Al (×2)"}, "top": {"eV_against_the_top_on_the_structures_mesh": 0.0, "parting_Ti1–Cl20_Å": 3.02, "bonded": "Ti to 3 Al and 1 Ti; N to 1 Al; Cl to 2 Al; Cl to 1 Al"}, "after": {"eV_against_the_top_on_the_structures_mesh": -0.16, "parting_Ti1–Cl20_Å": 3.92, "bonded": "Ti to 3 Al and 1 Ti; N to 1 Al; Cl to 2 Al; Cl to 1 Al"}}, "at_the_top": {"bonds_to_the_slab_Å": {"Ti1–Al(s)": [2.89, 3.09, 3.12], "Ti1–Ti(s)": [3.01], "N6–Al(s)": [2.02], "Cl20–Al(s)": [2.32, 2.73], "Cl21–Al(s)": [2.34]}, "own_bonds_Å": {"Ti1–N6": 2.08, "C2–N6": 1.48, "N6–C7": 1.47, "Ti1–N15": 1.9, "C11–N15": 1.44, "N15–C16": 1.46, "Ti1–Cl21": 2.36}, "bader_charge_e": "not given, as its basins were doubtful", "work_function_eV": {"the_layer_alone": 4.42, "with_it": 3.91}, "wavenumbers_cm-1": "80i 55 73 82 87 100 129 136 157 172 186 186 209 220 232 243 246 267 270 308 320 337 358 381 409 526 567 898 922 1022 1038 1048 1073 1088 1099 1121 1139 1205 1232 1380 1384 1404 1407 1412 1412 1423 1424 1430 1436 1446 1448 2871 2877 2880 2893 2914 2929 2933 2974 2987 2991 3038 3044", "to_the_nearest_spectators_Å": ["H3–H(l) 2.06", "Cl21–H(l) 2.59", "Cl20–H(l) 2.62"], "structure_Å": "Ti1 0.00 0.00 1.45; C2 -0.99 2.85 2.48; H3 -1.82 3.55 2.34; H4 -0.86 2.66 3.56; H5 -0.07 3.32 2.11; N6 -1.29 1.60 1.75; C7 -2.60 1.14 2.23; H8 -3.34 1.95 2.11; H9 -2.96 0.26 1.67; H10 -2.56 0.89 3.30; C11 0.72 -2.50 3.20; H12 -0.15 -2.97 3.70; H13 1.60 -2.61 3.85; H14 0.90 -3.05 2.26; N15 0.45 -1.10 2.94; C16 0.24 -0.38 4.19; H17 0.00 0.68 4.01; H18 1.15 -0.41 4.82; H19 -0.60 -0.83 4.76; Cl20 -2.13 -2.12 1.74; Cl21 1.72 1.54 1.96; Ti(s) 0.25 -0.14 -1.54; Al(s) -1.06 -2.29 -0.32; Al(s) 1.60 2.00 -0.33; Al(s) -1.20 2.02 -0.23; Al(s) -3.82 -2.29 -0.39; H(l) -2.80 4.84 3.61; H(l) 3.43 0.39 3.52; H(l) -4.32 -2.87 2.96"}}, "notes": ["In RPBE the reactant lies above the free molecule at this structure, so barriers and rates from that state mean little there."], "doubts": ["Some of these results are doubtful; see the notes after them."], "notes_on_the_results": {"doubts": ["The clean face's top has a moment in r²SCAN+rVV10 that differs from rev-vdW-DF2's by over 2 μB, so that energy may include the slab's own magnetism."]}, "run_times": ["a search for a fragment's layers with the learned potential PET-MAD (214 atoms): 10,254 s on 16 vCPUs (AMD EPYC).", "anneals by molecular dynamics, and relaxations with a learned potential, and not DFT (136 atoms): 94 s on one shared H100.", "relaxations with a learned potential, and not DFT (136 atoms): 2 s on one shared H100.", "rev-vdW-DF2 relaxation of a slab in our DFT code, 5 runs (136 atoms): 94 to 408 s each on 16 vCPUs (AMD EPYC, Intel Xeon).", "rev-vdW-DF2 single point on a slab in our DFT code, with a search for lower electronic states, 3 runs (136 to 157 atoms): 35 to 239 s each on 16 vCPUs (AMD EPYC, Intel Xeon).", "a search for a fragment's poses with the learned potential PET-MAD (105 atoms): 1,803 s on 16 vCPUs (Intel Xeon).", "a search for a step's saddles with the learned potential PET-MAD, 2 runs (105 to 157 atoms): 518 to 3,114 s each on 16 vCPUs (Intel Xeon).", "a search for a fragment's poses among spectators with the learned potential PET-MAD (157 atoms): 2,258 s on 16 vCPUs (Intel Xeon).", "rev-vdW-DF2 search for a saddle and its ends in our DFT code, with the learned potential PET-MAD choosing the steps (157 atoms): 1,347 s on 16 vCPUs (Intel Xeon).", "r²SCAN+rVV10 single point on a slab in our DFT code, with a search for lower electronic states, 2 runs (136 to 157 atoms): 108 to 334 s each on 16 vCPUs (AMD EPYC, Intel Xeon).", "optB88-vdW single point on a slab in our DFT code, with a search for lower electronic states, 2 runs (136 to 157 atoms): 45 to 58 s each on 16 vCPUs (AMD EPYC).", "RPBE single point on a slab in our DFT code, with a search for lower electronic states, 2 runs (136 to 157 atoms): 49 to 126 s each on 16 vCPUs (AMD EPYC, Intel Xeon).", "rev-vdW-DF2 force constants of an adsorbate by finite differences in our DFT code, 4 runs (157 atoms): 782 to 1,539 s each on 16 vCPUs (Intel Xeon)."]}